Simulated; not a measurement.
{"fragment": "Ru(dmbd)(CO)3", "formula": "RuC9H10O3", "covered_by": "C2H5*, 7 in the cell, or 4.3 a nm²", "abbreviations": {"dmbd": "2,3-dimethylbutadiene, C6H10"}, "face": "RuAl(100)", "about": "Part of a network of reactions for the thermal atomic layer deposition of RuAl on itself. The slab was cut from the crystal at rev-vdW-DF2's lattice (a = 2.993 Å), and is 8.8 Å thick, with its lowest 57% of atoms held and Al outermost. In rev-vdW-DF2 it had the lowest surface energy of 8 endings of 5 low-index faces that aren't polar, each in its smallest cell, at chemical potentials midway between those of the film's equilibria with its two neighbouring solids. In rev-vdW-DF2's tests of this slab with Cl, CO and an adatom, a finer k-mesh than the energies' moved an energy of adsorption by up to 0.02 eV (0.9%), a wider cell (where the site was the same) by 0.02 eV (0.9%), and more held layers by 0.02 eV (1.2%), where the percentages are of those energies' mean size.", "method": "Plane-wave PAW DFT in our DFT code. rev-vdW-DF2 made the structures and vibrations, from starts that learned potentials proposed, and r²SCAN+rVV10, optB88-vdW and RPBE are single points on those structures. optB88-vdW is close kin to rev-vdW-DF2, so their agreement shows little. RPBE has no dispersion, so it binds large fragments too weakly, to the slab and to each other. A star marks what is adsorbed. Energies are electronic, with no zero-point energy unless they say so. PET-MAD ran with D3 dispersion. The slab is Al72Ru54, with its lowest 72 atoms held, in a cell of 1.61 nm² by 32.5 Å, with a dipole correction. Its k-mesh is 2×2 shifted for structures and 3×3 for energies, which are extrapolated from a Gaussian smearing of 0.2 eV. Each energy had a search for lower electronic states. rev-vdW-DF2's also tested for a magnet, and the other methods have spin only where it found one. In a bond or a structure the slab's atoms are marked (s) and the layer's (l), and z is from the slab's highest atom under the layer alone. Atoms count as bonded within 1.22 times the sum of their covalent radii plus 0.1 Å, and hollows of different stacking aren't told apart. Wavenumbers are with the slab held still, so by the reduced mass the stretch of a bond to one of its atoms is too low, by up to about half where that atom is much the lighter. The layer is held still too, so the stretch of a heavy atom's bond to one of its light atoms can be several times too low. The layer's copies are spectators, and whatever the equation names is added to them. Every structure has that same count, which stay whole on the slab but are arranged anew, and its energy is taken against the layer alone, as its own search arranged it, which needn't be the lowest way. What is added can squeeze the spectators into the rest of a small cell, which can cost more than on a wide face at this coverage. Only a metal atom that is added, bare or in a complex, may bond to spectators, and not if one of its ligands is their like. Any other bond to one counts as another species, and so as another step. Whether such a layer would form, or last at a process's temperature, isn't tested here.", "the_layer_alone_in_rev-vdW-DF2": {"copies_by_their_bonds": {"C to 1 Al": 7}}, "known_errors": ["Against 9 binding energies of H, O and small molecules on Ru, Rh and Ir, derived from measurements, the mean absolute error was 0.33 eV (29% of the mean size) in rev-vdW-DF2, 0.49 (43%) in r²SCAN+rVV10, 0.33 (29%) in optB88-vdW and 0.29 (25%) in RPBE. In rev-vdW-DF2, all of them were too strong. RPBE's error is mostly that of NH₃ and two alkanes, which it binds too weakly or not at all. In rev-vdW-DF2, 7 differences between them of over 0.2 eV (0.61 on average) were 25% off, and 100% had the right sign. So rev-vdW-DF2 missed our pass mark (0.2 eV and 25%, with differences under 50% off and 85% right in sign). Trends between faces are barely tested. No measured case had a halogen, a precursor or a large ligand, or was on Mo or a compound.", "In all 26 whole reactions that were checked against tabulated enthalpies (of metal halides, carbonyls and RuO₄), all four methods put the way from the gaseous precursor to the film too far uphill, by a mean 1.6 to 1.9 eV a molecule (47% to 57% of the mean size). Their spread doesn't show this error, and how it's shared among the steps is unknown.", "That check is of clean faces. Among spectators only two values were checked, water's binding among O on Ru and CO's barrier to burning among O on Rh (with 0.44 of a layer, against the measured 0.5), and the mean absolute error was 0.18 eV (20% of the mean size) in rev-vdW-DF2, 0.33 (37%) in r²SCAN+rVV10, 0.18 (21%) in optB88-vdW and 0.27 (30%) in RPBE. These are too few for a pass.", "A lower arrangement may exist. A fragment that is no step's reactant has seldom had such a start.", "Of 161 random states and tops on covered faces, a search twice as long from another seed found one lower by over 0.1 eV for 29 (18%), by 1.12 eV at most, and only a higher one for 25. It found one for 1 of the 2 that had none.", "In 14 random cases with no spin in the narrower cells, VASP's r²SCAN+rVV10 gave the saddles' heights over their two ends within 0.008 eV of this program's on average (1.0% of their mean size), and 0.04 eV at worst."], "search": "The learned potential PET-MAD relaxed 56 starts, and then 48 changes to the lowest. The starts brought the free molecule down onto the layer or into a hole in it, or took its poses from the clean face, so a lower form may lie behind a barrier. One more had DFT's state on the clean face, held while the spectators settled. Another learned potential relaxed the lowest again. DFT relaxed 6 of the proposed structures.", "reaction": "Ru(dmbd)(CO)3(g) → Ru(dmbd)(CO)3*", "its_energy_eV": {"covered": {"rev-vdW-DF2": -0.56, "r²SCAN+rVV10": -0.65, "optB88-vdW": -0.81, "RPBE": 0.4, "range": "1.21 eV, 200% of their mean size (0.25 eV without RPBE)", "signs": "differ, but only by RPBE's"}, "clean": {"rev-vdW-DF2": -1.4, "r²SCAN+rVV10": -1.39, "optB88-vdW": -1.59, "RPBE": 0.14}}, "rise_from_the_clean_face_eV": {"rev-vdW-DF2": 0.84, "r²SCAN+rVV10": 0.74, "optB88-vdW": 0.78, "RPBE": 0.26, "range": "0.58 eV, 89% of their mean size (0.10 eV without RPBE)", "signs": "agree"}, "in_rev-vdW-DF2": {"bonded": "no bond to the slab", "bonded_on_the_clean_face": "Ru to 1 Al; C to 1 Al; O to 1 Al (×2)", "bonds_to_the_slab_Å": "none, and the nearest contact is 2.90 Å", "own_bonds_Å": {"Ru1–C2": 2.21, "Ru1–C5": 2.23, "C2–C5": 1.44, "C5–C6": 1.5, "Ru1–C10": 2.23, "C5–C10": 1.43, "Ru1–C11": 2.21, "C10–C11": 1.44, "C10–C14": 1.5, "Ru1–C18": 1.92, "C18–O19": 1.15, "Ru1–C20": 1.91, "C20–O21": 1.16, "Ru1–C22": 1.92, "C22–O23": 1.15}, "bader_charge_e": -0.04, "bader_charges_e": {"Ru1": 0.82, "C2": -0.16, "C5": -0.07, "C6": 0.03, "C10": -0.08, "C11": -0.16, "C14": 0.04, "C18": 0.93, "O19": -1.12, "C20": 0.89, "O21": -1.19, "C22": 0.94, "O23": -1.12}, "work_function_eV": {"the_layer_alone": 4.21, "with_it": 3.92}, "wavenumbers_cm-1": "17 24 27 36 42 58 66 72 82 93 98 114 161 172 191 198 320 348 375 385 419 436 441 445 452 462 473 494 500 518 550 568 606 716 774 802 901 914 930 977 981 992 1013 1019 1175 1251 1319 1364 1369 1402 1425 1428 1445 1453 1462 1470 1920 1976 2030 2931 2936 3000 3002 3034 3034 3038 3044 3109 3112", "to_the_nearest_spectators_Å": ["H4–H(l) 2.27", "H9–H(l) 2.35", "O21–H(l) 2.53"], "structure_Å": "Ru1 0.00 0.00 5.59; C2 0.77 -2.08 5.62; H3 0.33 -2.59 6.48; H4 0.78 -2.67 4.71; C5 1.88 -1.18 5.81; C6 3.05 -1.20 4.87; H7 3.50 -0.21 4.71; H8 3.84 -1.86 5.27; H9 2.76 -1.60 3.89; C10 1.78 -0.26 6.90; C11 0.58 -0.36 7.70; H12 0.42 0.43 8.44; H13 0.20 -1.33 8.00; C14 2.83 0.78 7.20; H15 2.40 1.61 7.77; H16 3.62 0.33 7.83; H17 3.31 1.17 6.30; C18 -0.12 1.89 5.92; O19 -0.16 3.01 6.21; C20 0.01 0.21 3.70; O21 0.00 0.33 2.54; C22 -1.85 -0.49 5.79; O23 -2.94 -0.82 5.93; H(l) -1.22 -2.81 3.66; H(l) 4.33 -2.22 2.25; H(l) 2.41 1.12 2.45"}, "notes": ["Ru(dmbd)(CO)3* is bound differently on the clean face (Ru to 1 Al; C to 1 Al; O to 1 Al (×2)), so the two faces' values are of unlike states."], "run_times": ["a search for a fragment's layers with the learned potential PET-MAD (252 atoms): 12,454 s on 16 vCPUs (Intel Xeon).", "anneals by molecular dynamics, and relaxations with a learned potential, and not DFT (175 atoms): 81 s on one shared H100.", "relaxations with a learned potential, and not DFT, 2 runs (175 to 198 atoms): 2 to 3 s each on one shared H100.", "rev-vdW-DF2 relaxation of a slab in our DFT code, 10 runs (175 to 198 atoms): 168 to 3,208 s each on 16 vCPUs (AMD EPYC, Intel Xeon).", "rev-vdW-DF2 single point on a slab in our DFT code, with a search for lower electronic states, 3 runs (175 atoms): 61 to 842 s each on 16 vCPUs (AMD EPYC, Intel Xeon).", "a search for a fragment's poses with the learned potential PET-MAD (149 atoms): 1,416 s on 16 vCPUs (AMD EPYC).", "a search for a fragment's poses among spectators with the learned potential PET-MAD (198 atoms): 1,822 s on 16 vCPUs (Intel Xeon).", "a search for spectators' places around a held fragment with the learned potential PET-MAD (198 atoms): 611 s on 16 vCPUs (Intel Xeon).", "r²SCAN+rVV10 single point on a slab in our DFT code, with a search for lower electronic states, 2 runs (175 to 198 atoms): 386 to 423 s each on 16 vCPUs (AMD EPYC, Intel Xeon).", "optB88-vdW single point on a slab in our DFT code, with a search for lower electronic states, 2 runs (175 to 198 atoms): 154 to 419 s each on 16 vCPUs (AMD EPYC, Intel Xeon).", "RPBE single point on a slab in our DFT code, with a search for lower electronic states, 2 runs (175 to 198 atoms): 101 to 252 s each on 16 vCPUs (AMD EPYC, Intel Xeon).", "a run of our DFT code that needed more memory (198 atoms): 299 s on 16 vCPUs (AMD EPYC).", "rev-vdW-DF2 single point on a slab in our DFT code, with a search for lower electronic states (198 atoms): 232 s on 32 vCPUs (AMD EPYC).", "rev-vdW-DF2 force constants of an adsorbate by finite differences in our DFT code, 4 runs (198 atoms): 947 to 3,657 s each on 16 vCPUs (AMD EPYC, Intel Xeon)."]}